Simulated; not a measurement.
{"formula": "Hf4SnSiC2", "space_group": "P-6m2", "property": "Mössbauer parameters", "of": {"nucleus": "119Sn"}, "method": {"name": "r²SCAN", "program": "dft", "known_error": "In our tests its isomer shifts missed 27 measured ones by 0.12 mm/s on average, and its splittings were typically a quarter off, and too large for tin(II)."}, "notes": ["The parameters are for atoms at rest. Velocities are for the γ ray of 23.87 keV. The splitting has the sign of eQVzz, for the excited level's tabulated quadrupole moment Q of −132 mb (Stone, IAEA, INDC(NDS)-0833, 2021).", "The isomer shift is against CaSnO₃ or SnO₂, from the density at the nucleus by a straight line that is fitted to the measured shifts of 27 sites. How well it ranks similar crystals hasn't been tested.", "Spin–orbit coupling is left out, which can move the gradients at and beside Hf and Sn. In our tests it moved some heavy elements' by next to nothing, and Bi's in Bi₂Se₃ by over half."], "values": {"sites": {"Sn": {"isomer_shift_mm_per_s": 1.99, "quadrupole_splitting_mm_per_s": 2.41, "Vzz_1e21_V_per_m2": -29.0, "asymmetry": 0, "Vzz_axis": "along c"}}}, "structure": {"cell": {"a": 3.302, "c": 13.874}, "sites": [["Hf", "2g", 0, 0, 0.3526], ["Hf", "2h", "1/3", "2/3", 0.1726], ["Sn", "1a", 0, 0, 0], ["Si", "1d", "1/3", "2/3", 0.5], ["C", "2i", "2/3", "1/3", 0.2613]], "relaxed_in": "r²SCAN", "starting_structure": "a calculated one from the Open Quantum Materials Database"}, "ground_state": {"method": "r²SCAN", "program": "dft", "energy_above_hull_meV_per_atom": 87, "magnetic_order": "none"}, "notes_on_the_results": {"notes": ["By Löwdin's projections, Sn's valence shell holds 1.39 s and 2.83 p electrons, of which the p orbital along the axis of Vzz holds 1.20 electrons, and the two across it 0.81 each on average. These counts move charge from anions to cations, so they compare only between sites with like neighbours, and to about 0.03 electron. In our tests such counts followed large changes of a gradient, but not always those of about 10%. In a few test crystals an s electron was worth about +3.6 mm/s of shift, and a p electron −0.4."]}, "run_times": {"this_property": ["r²SCAN single point with electric field gradients (8 atoms, 3,750 k-points): 20 s on 16 vCPUs (AMD EPYC).", "r²SCAN single point with electric field gradients (8 atoms, 1,805 k-points): 36 s on 4 vCPUs (AMD EPYC).", "r²SCAN single point (8 atoms, 900 k-points): 28 s on 4 vCPUs (AMD EPYC).", "Together these used 9.6 vCPU-minutes."]}}